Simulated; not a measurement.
{"formula": "CaMg2As2", "space_group": "P-3m1", "property": "point defect", "of": {"defect": "O on As's site"}, "method": {"name": "HSE06 supercell at one k-point, with the atoms held where r²SCAN left them after a search in PBEsol, and corrected for its size", "program": "VASP 6.6.1, with our DFT code for the band gap and the permittivities, and pydefect 0.10.1 for the correction"}, "notes": ["Charges from +1 to −1 were calculated, in a supercell of 50 atoms whose images lie 10.4 Å apart. There, at one mean-value k-point, away from Γ, VASP relaxed ten defect structures with PBEsol, and then, with r²SCAN, the best at each charge that the defect held. A relaxation stops, often at its first step in the second functional, once it is predicted to gain under 4 meV more in the first or 8 meV in the second, and that gain is counted. One that runs out of steps may have up to 50 meV left. The size correction (after Kumagai and Oba) uses a static permittivity of 13.2 to 15.6 by axis.", "Only the nearest neighbours are listed, so longer bonds may be left out.", "The remaining notes are on the crystal's structure and ground state.", "The gap in r²SCAN is typically 20 to 30% too narrow, by our tests."], "caution": "Some of these results are doubtful; see the notes after them.", "values": {"host_band_gap_eV": 1.91, "stable_charges": [1, 0, -1], "transition_levels": [{"charges": "+1/0", "above_valence_band_eV": 1.45, "below_conduction_band_eV": 0.46}, {"charges": "0/-1", "above_valence_band_eV": 1.85, "below_conduction_band_eV": 0.05}]}, "structure": {"cell": {"a": 4.347, "c": 7.117}, "sites": [["Ca", "1a", 0, 0, 0], ["Mg", "2d", "1/3", "2/3", 0.3662], ["As", "2d", "1/3", "2/3", 0.7492]], "relaxed_in": "r²SCAN", "starting_structure": "a measured one from the Crystallography Open Database"}, "ground_state": {"method": "r²SCAN", "program": "our DFT code", "energy_above_hull_meV_per_atom": 0, "magnetic_order": "none"}, "notes_on_the_results": {"notes": ["VASP then ran HSE06 on three of the defect's structures and on the perfect cell, with the atoms held. Those are the states that were stable in r²SCAN or might become so, and the hybrid hasn't tested any other charge. The valence-band top is the perfect cell's highest level, moved by r²SCAN's step from its k-point to the true top, and the gap of 1.9 eV is HSE06's by our DFT code.", "As the Fermi level rises through the gap, the defect's charge goes from +1 to 0, then −1. (+1/0) lies 1.45 eV above the valence-band top and 0.46 eV below the conduction-band bottom. (0/−1) lies 1.85 eV above the valence-band top and 0.05 eV below the conduction-band bottom.", "Counting from the valence-band top, the study from r²SCAN's energies, in the same gap, has (+1/0) at 1.44 eV; (0/−1) at 1.90 eV.", "At a charge of +1, it has 4 Mg at 2.04 to 2.11 Å, where As had 4 Mg at 2.64 to 2.73 Å and 3 Ca at 3.08 Å (of which 3 Ca are now 3.95 Å away), and lies 0.9 Å off the site. At a charge of 0, with one unpaired electron and 50% of the atoms' spin on one O and three Ca, it has 4 Mg at 1.98 to 2.06 Å, where As had 4 Mg at 2.64 to 2.73 Å and 3 Ca at 3.08 Å (of which 3 Ca are now 3.95 Å away), and lies 1.0 Å off the site. At a charge of −1, it has 4 Mg at 1.96 to 2.03 Å, where As had 4 Mg at 2.64 to 2.73 Å and 3 Ca at 3.08 Å (of which 3 Ca are now 3.97 Å away), and lies 1.1 Å off the site.", "The level (0/−1) lies so near the conduction-band bottom that the charge −1 may not be stable."], "on_the_method": {"known_error": "Twenty donors' levels were 0.13 eV from measured ones on average, but the eight deeper than 0.1 eV were 0.3 off and the worst 1.2."}}, "run_times": {"this_property": ["Our DFT code, r²SCAN single point (5 atoms, 108 k-points): 4 s on 4 vCPUs (AMD EPYC).", "Our DFT code, HSE06 single point with band energies (5 atoms, 108 k-points, bands at 2 k-points): 23 s on 16 vCPUs (AMD EPYC).", "Our DFT code, r²SCAN single point with band energies (5 atoms, 196 k-points, bands at 4 k-points): 5 s on 4 vCPUs (AMD EPYC).", "Our DFT code, r²SCAN DFPT Γ-point phonons, permittivity and Born charges with their ground state (5 atoms, 144 k-points, 405-point k-mesh for the density and further k-points of its own for the field's response): 19 s on 16 vCPUs (AMD EPYC).", "pydefect, finite-size charge corrections, 12 runs: 2 to 3 s each on 4 vCPUs (AMD EPYC), summing to 27 s.", "Its runs, timed or not, include those on the perfect crystal, and the semilocal search for the defect's structures."]}}